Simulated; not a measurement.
{"formula": "Cd4TeSeS2", "space_group": "I-42m", "property": "point defect", "of": {"defect": "interstitial H"}, "method": {"name": "HSE06 supercell at one k-point, with the atoms held where r²SCAN+rVV10 left them after a search in PBEsol, and corrected for its size", "program": "VASP 6.6.1, with our DFT code for the band gap and the permittivities, and pydefect 0.10.1 for the correction", "known_error": "Hydrogen's levels were 0.09 eV from measured ones on average in eight semiconductors."}, "notes": ["Charges from +1 to −1 were calculated, in a supercell of 48 atoms whose images lie 11.4 Å apart. There, at one mean-value k-point, away from Γ, VASP relaxed twelve defect structures with PBEsol, and then, with r²SCAN+rVV10, the best at each charge that the defect held. A relaxation stops, often at its first step in the second functional, once it is predicted to gain under 4 meV more in the first or 8 meV in the second, and that gain is counted. One that runs out of steps may have up to 50 meV left. The size correction (after Kumagai and Oba) uses a static permittivity of 9.8.", "Only its likeliest places were calculated, so a lower one may have been missed. Only the nearest neighbours are listed, so longer bonds may be left out.", "A shallow level's depth isn't the hybrid's own, since the model takes its mass and permittivity from the study in r²SCAN.", "The remaining notes are on the crystal's structure and ground state.", "Without spin–orbit coupling, a narrow gap in r²SCAN+rVV10 of a compound of Sb, Te, Hg or Tl can be too wide as well as too narrow.", "With spin–orbit coupling a gap in r²SCAN+rVV10 is usually too narrow, so it needn't be nearer the real one than the gap without."], "structure": {"cell": {"a": 6.09, "c": 12.104}, "sites": [["Cd", "8i", 0.2392, 0.2392, 0.3644], ["Te", "2a", 0, 0, 0], ["Se", "2b", 0, 0, 0.5], ["S", "4d", 0, 0.5, 0.25]], "relaxed_in": "r²SCAN+rVV10", "starting_structure": "a calculated one from the Alexandria database"}, "values": {"host_band_gap_eV": 1.59, "stable_charges": [1, 0], "transition_levels": [{"charges": "+1/0", "above_valence_band_eV": 1.57, "below_conduction_band_eV": 0.02, "kind": "shallow donor"}]}, "ground_state": {"method": "r²SCAN+rVV10", "program": "our DFT code", "energy_above_hull_meV_per_atom": 24, "magnetic_order": "none"}, "notes_on_the_results": {"notes": ["VASP then ran HSE06 on three of the defect's structures and on the perfect cell, with the atoms held. Those are the states that were stable in r²SCAN or might become so, and the hybrid hasn't tested any other charge. The valence-band top is the perfect cell's highest level, moved by r²SCAN's step from its k-point to the true top, and the gap of 1.6 eV is HSE06's by our DFT code. These values leave out spin–orbit coupling, which narrows the ground state's gap by 0.14 eV.", "As the Fermi level rises through the gap, the defect's charge goes from +1 to 0. (+1/0) is shallow: no deeper state of its electron was found, and a hydrogen-like model with a calculated band mass of 0.13 free-electron masses binds it by roughly 0.018 eV. No negative state was found to be stable in the gap (though the crossing (+1/−1) lies only 0.05 eV inside the conduction band).", "Counting from the valence-band top, the study from r²SCAN+rVV10's energies, in the same gap, has (+1/−1) at 1.45 eV.", "At a charge of +1, it has 1 S at 1.35 Å, and one Cd atom has moved 0.9 Å away from it."]}, "run_times": {"this_property": ["Our DFT code, r²SCAN single point, 2 runs (8 atoms): 6 s (75 k-points) and 24 s (200 k-points) on 4 vCPUs.", "Our DFT code, r²SCAN single point with band energies, 3 runs (8 atoms, 75 k-points): from 10 s (bands at 4 k-points) to 15 s (bands at 3 k-points) on 4 vCPUs (Intel Xeon), summing to 36 s.", "Our DFT code, HSE06 single point (8 atoms, 75 k-points): 44 s on 16 vCPUs (AMD EPYC).", "Our DFT code, r²SCAN DFPT Γ-point phonons, permittivity and Born charges with their ground state (8 atoms, 5×5×5 k-mesh, 8×8×8 k-mesh for the density and further k-points of its own for the field's response): 2.3 min on 16 vCPUs (AMD EPYC).", "pydefect, finite-size charge corrections, 14 runs: 2 to 4 s each on 4 vCPUs, summing to 39 s.", "Its runs, timed or not, include those on the perfect crystal, and the semilocal search for the defect's structures."]}}